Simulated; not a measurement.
{"formula": "SrIr2Sn2", "space_group": "P4/nmm", "property": "relaxed structure and formation energy", "method": {"name": "r²SCAN", "program": "our DFT code", "known_error": "On alloys and other crystals with few anions or none in our tests, it missed measured formation enthalpies by 0.05 eV per atom and volumes by 1.5% on average. Its competing phases and elements may have used any of our builds. Put on one zero, their energies agreed within 0.13 meV per atom in nine of ten, but about one magnetic run in fifty ended in another state."}, "notes": ["A learned potential took the relaxation's first steps, and DFT finished it. No distortion of lower symmetry was looked for, except any that an order of spins or orbitals brings, so the crystal may be unstable against one.", "The values with spin–orbit coupling rest on a further run, with no atom moved. All the others leave it out. In our tests on six compounds, our DFT code and VASP differed by 0.01 eV per atom on average in the coupling's effect on the formation energy.", "The hull is built from a list of measured and predicted phases of these elements, in the same method. Most of those were relaxed by a learned potential and then loosely by DFT, which in a few left the potential's cell as it was.", "In our tests the cohesive energies of 22 transition metals missed by 0.4 eV per atom on average, and a compound carries its elements' errors in proportion.", "The states at the Fermi level are averaged over about 0.1 eV.", "A label such as Ir1 counts that element's sites, in the structure's order.", "The formation energy is relative to fcc Sr (ferromagnetic in r²SCAN, unlike the real metal; the moments lower that metal by about 8 meV per Sr atom), fcc Ir and grey Sn.", "r²SCAN puts grey tin, the reference for Sn, about 0.1 eV per atom too far below white tin, the metal (against the real difference in Mehl et al., arXiv:2010.07168). So a metal's formation energy can be about 0.1 eV too high for each Sn atom, as our fit to measured intermetallics also finds, with a wide scatter. That changes its energy above the hull only where elemental Sn is a competing phase."], "caution": "Some of these results are doubtful; see the notes after them.", "structure": {"origin_choice": 2, "cell": {"a": 4.506, "c": 10.946}, "sites": [["Sr", "2c", 0.25, 0.25, 0.2436], ["Ir", "2a", 0.75, 0.25, 0], ["Ir", "2c", 0.25, 0.25, 0.6304], ["Sn", "2b", 0.75, 0.25, 0.5], ["Sn", "2c", 0.25, 0.25, 0.8725]], "relaxed_in": "r²SCAN", "before_relaxation": {"source": "a calculated one from the Open Quantum Materials Database", "space_group": "P4/nmm", "origin_choice": 2, "cell": {"a": 4.541, "c": 11.003}, "sites": [["Sr", "2c", 0.25, 0.25, 0.2439], ["Ir", "2a", 0.75, 0.25, 0], ["Ir", "2c", 0.25, 0.25, 0.6305], ["Sn", "2b", 0.75, 0.25, 0.5], ["Sn", "2c", 0.25, 0.25, 0.8722]]}}, "values": {"formation_energy_eV_per_atom": -0.524, "energy_above_hull_meV_per_atom": 0, "cohesive_energy_eV_per_atom": 5.04, "band_gap_eV": 0.0, "states_at_fermi_level_per_eV_per_atom": 0.47, "unenhanced_sommerfeld_coefficient_mJ_per_K2_per_mol_of_atoms": 1.1, "density_g_per_cm3": 10.6, "volume_Å3_per_atom": 22.22, "magnetic_order": "none", "formation_energy_with_spin_orbit_eV_per_atom": -0.504, "band_gap_with_spin_orbit_eV": 0.0, "states_at_fermi_level_with_spin_orbit_per_eV_per_atom": 0.47, "dimensions_of_bonding": 3, "is_polar": false, "nearest_neighbours_Å": {"Ir–Sn": 2.65, "Sr–Sn": 3.43}, "neighbours": {"Sr": "8 Sn (4 at 3.43 and 4 at 3.60 Å) and 8 Ir (4 at 3.47 and 4 at 3.49 Å) [1 more Sn at 4.06 Å]", "Ir1": "4 Sn at 2.65 Å, 4 Ir at 3.19 Å and 4 Sr at 3.49 Å", "Ir2": "5 Sn (1 at 2.65 and 4 at 2.67 Å) and 4 Sr at 3.47 Å", "Sn1": "4 Ir at 2.67 Å, 4 Sn at 3.19 Å and 4 Sr at 3.60 Å [distorted cuboctahedron]", "Sn2": "5 Ir at 2.65 Å and 4 Sr at 3.43 Å [1 more Sr at 4.06 Å]"}, "lowest_mixture_of_other_formulas": [{"formula": "Sr3Ir4Sn4", "space_group": "I-43m", "share_of_atoms": 0.629, "formation_energy_eV_per_atom": -0.583, "structure_is_from": "the Materials Project"}, {"formula": "SrIr4Sn6", "space_group": "I-42m", "share_of_atoms": 0.314, "formation_energy_eV_per_atom": -0.45, "structure_is_from": "OQMD"}, {"formula": "Ir", "share_of_atoms": 0.057}], "energy_above_that_mixture_meV_per_atom": -17}, "notes_on_the_results": {"notes": ["Learned potentials relaxed some other structures of this formula and put them higher, and DFT didn't calculate them, so one may still be lower. The nearest is in space group I4/mmm, and is estimated to lie about 45 meV per atom higher.", "The relaxed crystal is itself among the listed phases, one from OQMD.", "No lower state came from starting with parallel or opposed spins."]}, "run_times": {"relaxation_and_ground_state": ["The learned potential PET-MAD, first guess at the structure, which DFT may not use (10 atoms): 12 s on 4 vCPUs (AMD EPYC).", "Our DFT code, r²SCAN single point, 9 runs: from 9 s (10 atoms, 144 k-points, light settings) to 37 s (20 atoms, 72 k-points, spin-polarised, light settings) on 4 vCPUs (AMD EPYC), summing to 2.8 min.", "Our DFT code, r²SCAN single point, 2 runs (20 atoms, 72 k-points, spin-polarised, light settings): 17 to 25 s each on 16 vCPUs (AMD EPYC).", "Our DFT code, r²SCAN relaxation, 2 runs (10 atoms): 11 s (384 k-points, 5 steps) and 13 s (192 k-points, 7 steps) on 16 vCPUs (AMD EPYC).", "Our DFT code, r²SCAN single point with band energies (10 atoms, 196 k-points, bands at 121 k-points): 16 s on 16 vCPUs (AMD EPYC).", "Our DFT code, r²SCAN single point with density of states (10 atoms, 147 k-points, 1,176-point k-mesh for the density of states): 8 s on 16 vCPUs (AMD EPYC).", "Our DFT code, r²SCAN+SOC single point with density of states (10 atoms, 147 k-points, 1,176-point k-mesh for the density of states): 35 s on 16 vCPUs (AMD EPYC).", "Together these used 45 vCPU-minutes."]}}